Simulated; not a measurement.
{"formula": "Tl3Nd3NpS8", "space_group": "R-3m", "property": "relaxed structure and formation energy", "method": {"name": "r²SCAN+rVV10", "program": "our DFT code", "known_error": "On compounds of Pa to Cm in our tests, with or without rVV10, it missed over 50 measured formation enthalpies by 0.07 to 0.08 eV per atom and 147 volumes by 2.2% on average."}, "notes": ["A learned potential took the relaxation's first steps, and DFT finished it. No distortion of lower symmetry was looked for, except any that an order of spins or orbitals brings, so the crystal may be unstable against one.", "The values with spin–orbit coupling rest on a further run, with no atom moved and the spins started along c. All the others leave it out. With Pa to Cm we haven't tested the coupling's effect on the formation energy against measurement, and it can differ much between functionals and between programs.", "The hull is built from a list of measured and predicted phases of these elements, in the same method. Most of those were relaxed by a learned potential and then loosely by DFT, which in a few left the potential's cell as it was.", "A label such as S1 counts that element's sites, in the structure's order.", "Our list of phases has no other structure of this formula, so none was compared.", "Nd is calculated as trivalent, with its 4f electrons held in the core, so their moment and levels are left out. Its PAW file is pslibrary's, regenerated with an added f projector that was set by agreement with VASP.", "Holding 4f in the core leaves false steps in formation energy from one lanthanide to the next. The energy above the hull mostly cancels these steps. A frozen 4f shell overstates the lanthanides' contraction. In our r²SCAN tests against measured cells, insulators' volumes were typically 2% too large with Pr or Nd and 1 to 2% too small with Dy to Tm, against 0.5% too large with Y, La or Lu.", "A partly filled 5f shell has several states in r²SCAN, and a calculation can end in one that is up to 0.1 eV per atom above the lowest, with another gap and another ranking of the magnetic orders.", "The moments on neptunium are the spins alone, without the orbital moment, which opposes the spin and is usually as large or larger. The real moments on neptunium, and their order, may be quite different, or they may vanish.", "Neptunium has no stable isotope, so this crystal is radioactive.", "In our tests on compounds of Th, Pa and U, spin–orbit coupling's change in the formation energy was up to 0.08 eV per atom more positive in VASP than in our DFT code.", "Its values with spin–orbit coupling are our DFT code's without it, plus the changes that VASP finds in r²SCAN, since our DFT code can't add it with our PAW files that hold 4f electrons in the core.", "r²SCAN+rVV10 can choose the wrong magnetic order, or give one to a crystal that really has none."], "caution": "Some of these results are doubtful; see the notes after them.", "structure": {"cell": {"a": 8.232, "c": 22.318}, "sites": [["Tl", "9d", 0.5, 0, 0.5], ["Nd", "9e", 0.5, 0, 0], ["Np", "3a", 0, 0, 0], ["S", "6c", 0, 0, 0.2644], ["S", "18h", 0.1592, 0.8408, 0.0665]], "relaxed_in": "r²SCAN+rVV10", "before_relaxation": {"source": "a calculated one from the Alexandria database", "space_group": "R-3m", "cell": {"a": 8.289, "c": 22.626}, "sites": [["Tl", "9d", 0.5, 0, 0.5], ["Nd", "9e", 0.5, 0, 0], ["Np", "3a", 0, 0, 0], ["S", "6c", 0, 0, 0.2654], ["S", "18h", 0.1588, 0.8412, 0.0651]]}}, "values": {"formation_energy_eV_per_atom": -1.695, "energy_above_hull_meV_per_atom": 44, "band_gap_eV": 1.08, "gap_is_direct": false, "least_direct_gap_eV": 1.2, "density_g_per_cm3": 5.85, "volume_Å3_per_atom": 29.11, "magnetic_order_without_4f_moments": "antiferromagnetic", "kind_of_order_is_decided_in_this_method": false, "net_moment_without_4f_moments_μB_per_formula_unit": 0.0, "formation_energy_with_spin_orbit_eV_per_atom": -1.665, "band_gap_with_spin_orbit_eV": 1.06, "dimensions_of_bonding": 3, "is_polar": false, "nearest_neighbours_Å": {"Np–S": 2.71, "Nd–S": 2.83, "Tl–S": 3.23}, "neighbours": {"Tl": "6 S at 3.23 Å [TlS₆ octahedron, angles 75 to 105°]", "Nd": "6 S (2 at 2.83 and 4 at 2.85 Å) [NdS₆ octahedron, angles 82 to 98°]", "Np": "6 S at 2.71 Å [NpS₆ octahedron]", "S1": "3 Nd at 2.83 Å and 3 Tl at 3.23 Å", "S2": "1 Np at 2.71 Å, 2 Nd at 2.85 Å and 2 Tl at 3.23 Å"}, "lowest_mixture_of_other_formulas": [{"formula": "TlNdS2", "space_group": "R-3m", "share_of_atoms": 0.444, "formation_energy_eV_per_atom": -1.681, "structure_is_from": "the Materials Project"}, {"formula": "Nd2NpS5", "space_group": "Pnma", "share_of_atoms": 0.356, "formation_energy_eV_per_atom": -2.248, "structure_is_by_analogy": true}, {"formula": "Tl4NpS4", "space_group": "C2/m", "share_of_atoms": 0.2, "formation_energy_eV_per_atom": -0.96, "structure_is_from": "Alexandria"}], "energy_above_that_mixture_meV_per_atom": 44}, "notes_on_the_results": {"notes": ["Through its 6 S, Tl shares edges with 4 Tl, 4 Nd and 2 Np, and corners with 6 Nd. Through its 6 S, Nd shares edges with 4 Tl, 4 Nd and 2 Np, and corners with 6 Tl. Through its 6 S, Np shares edges with 6 Tl and 6 Nd.", "The formation energy is relative to hcp Tl, double hcp Nd, α-Np and orthorhombic S₈.", "The magnetic order is undecided, since the states that were compared may fill their orbitals differently.", "Its gap is called direct or indirect in the zone of the magnetic cell, which is twice as large as the crystal's primitive cell and folds its bands. r²SCAN puts the filled 5f levels of neptunium too high and the empty ones too low, so the real gap may be much wider than r²SCAN's.", "In VASP's r²SCAN, the gap with spin–orbit coupling is 1.00 eV, against 1.02 eV without it."]}, "run_times": {"relaxation_and_ground_state": ["The learned potential PET-OMat, first guess at the structure, which DFT may not use (15 atoms): 13 s on 4 vCPUs (AMD EPYC).", "Our DFT code, r²SCAN+rVV10 single point, 3 runs (15 atoms): from 13 s (100 k-points, light settings) to 32 s (25 k-points, spin-polarised) on 4 vCPUs (AMD EPYC), summing to 70 s.", "Our DFT code, r²SCAN+rVV10 single point, 9 runs (spin-polarised): from 12 s (15 atoms, 100 k-points, light settings) to 4.4 min (15 atoms, 100 k-points) on 16 vCPUs, summing to 11 min.", "Our DFT code, r²SCAN+rVV10 relaxation, 6 runs (spin-polarised): from 47 s (15 atoms, 6×6×6 k-mesh, 2 steps) to 5.6 min (30 atoms, 12 k-points, 5 steps) on 16 vCPUs, summing to 17 min.", "Our DFT code, r²SCAN+rVV10 relaxation (30 atoms, 48 k-points, spin-polarised, 2 steps): 3.6 min on 32 vCPUs (AMD EPYC).", "Our DFT code, r²SCAN+rVV10 single point with band energies, 3 runs (30 atoms, 48 k-points, spin-polarised): from 98 s (bands at 35 k-points) to 4.6 min (bands at 21 k-points) on 16 vCPUs, summing to 8.4 min."]}}